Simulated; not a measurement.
{"step": "Mo((CH3)3CN)(N(CH3)2)* → Mo((CH3)3CN)* + N(CH3)2*", "face": "tetragonal MoSi₂(112)", "about": "Part of a network of reactions for the thermal atomic layer deposition of MoSi2 on itself. The slab was cut from the crystal at rev-vdW-DF2's lattice (a = 3.215, c = 7.867 Å), and is 8.3 Å thick, with its lowest 57% of atoms held and Si outermost. In rev-vdW-DF2 it had the lowest surface energy of 19 endings of 9 low-index faces that aren't polar, each in its smallest cell, at chemical potentials midway between those of the film's equilibria with its two neighbouring solids. In rev-vdW-DF2's tests of this slab with Cl, CO and an adatom, a finer k-mesh than the energies' moved an energy of adsorption by up to 0.02 eV (1.8%), a wider cell (where the site was the same) by 0.03 eV (2.3%), and more held layers by 0.09 eV (7.4%), where the percentages are of those energies' mean size. Its outer atoms shift off their symmetric places, in patterns that lie within 0.02 eV a cell of one another. The film is taken to be this form of the crystal, though it may grow in another, or be amorphous.", "method": "Plane-wave PAW DFT in our DFT code. rev-vdW-DF2 made the structures and vibrations, from starts that learned potentials proposed, and r²SCAN+rVV10, optB88-vdW and RPBE are single points on those structures. optB88-vdW is close kin to rev-vdW-DF2, so their agreement shows little, and RPBE has no dispersion, so it binds large fragments too weakly. A star marks what is adsorbed. Each fragment is alone in its cell on a clean face, where a film that grows is crowded and rough. Energies are electronic, with no zero-point energy unless they say so. The slab is Mo24Si60, with its lowest 48 atoms held, in a cell of 1.24 nm² by 27.5 Å, with a dipole correction. Its k-mesh is 2×2 shifted for structures and 3×3 for energies, which are extrapolated from a Gaussian smearing of 0.2 eV. Each energy had a search for lower electronic states. rev-vdW-DF2's also tested for a magnet, and the other methods have spin only where it found one. Wavenumbers are with the slab held still, so by the reduced mass the stretch of a bond to one of its atoms is too low, by up to about half where that atom is much the lighter. Reactants and products are each at their lowest found, and apart, from runs that aren't among those timed here. Atoms count as bonded within 1.22 times the sum of their covalent radii plus 0.1 Å, and hollows of different stacking aren't told apart.", "search": "The learned potential PET-MAD began 18 scans and 40 guesses with the bonds half made, and refined the lowest, which it also tried at 24 other places. Another learned potential climbed from 32 copies of the lowest tops. DFT tried 2 of the lowest paths, and a lower one may exist. Moves between sites and conformers are taken to be faster than the step. One calculator jumped between all these structures, which is the likely cause of any warning on its trajectory's energy.", "known_errors": ["Against 15 barriers of small molecules on Ru, Rh, Ir and NiAl, derived from measurements (three are those of functionals that match molecular beams, one of them RPBE), the mean absolute error was 0.41 eV (46% of the mean size) in rev-vdW-DF2, 0.50 (55%) in r²SCAN+rVV10, 0.35 (39%) in optB88-vdW and 0.16 (18%) in RPBE. On average rev-vdW-DF2 put the 7 from the gas 0.56 eV (77%) too low, the 5 splittings on the surface 0.29 eV (31%) too low and the 3 recombinations 0.28 eV (22%) too high. In rev-vdW-DF2, 29 differences between them of over 0.2 eV (0.87 on average) were 58% off, and 86% had the right sign. So rev-vdW-DF2 missed our pass mark (0.2 eV and 25%, with differences under 50% off and 85% right in sign). RPBE met it. Trends between faces are barely tested. No measured case had a halogen, a precursor or a large ligand, or was on Mo or a silicide.", "In all 26 whole reactions that were checked against tabulated enthalpies (of metal halides, carbonyls and RuO₄), all four methods put the way from the gaseous precursor to the film too far uphill, by a mean 1.6 to 1.9 eV a molecule (47% to 57% of the mean size). Their spread doesn't show this error, and how it's shared among the steps is unknown.", "A random 162 steps were searched again on PET-MAD alone, about three times as hard and from another seed. In rev-vdW-DF2 its top was over 0.1 eV lower (about 14% of a typical barrier) in 24, and that much higher in 11. Only 10 of the lower ones were converged saddles that lead to the products, and those were at most 0.5 eV lower.", "As a test of the program alone, VASP made r²SCAN+rVV10 single points on the same structures for 1099 steps of smaller fragments without spin. Its barriers differed from our DFT code's by a mean 0.004 eV (0.6% of their mean size), and by at most 0.03."], "outcome": "On the lowest proposed path DFT couldn't converge this step's saddle, so the barrier is only an estimate, which may be too high or too low. The top is no stationary point: DFT relaxed it with its reacting coordinates held where PET-MAD's path was highest, and with springs on any other bond within the adsorbate that was about to part. ", "reaction_energy_eV": {"rev-vdW-DF2": 0.14, "r²SCAN+rVV10": 0.17, "optB88-vdW": 0.13, "RPBE": -0.23, "range": "0.40 eV, 239% of their mean size (0.04 eV without RPBE)", "signs": "differ, but only by RPBE's"}, "in_rev-vdW-DF2": {"apart": {"Mo((CH3)3CN)(N(CH3)2)*": "Mo to 2 Mo and 5 Si; N to 1 Si (×2)", "Mo((CH3)3CN)*": "Mo to 2 Mo and 5 Si; N to 1 Si", "N(CH3)2*": "N to 1 Si"}, "at_the_top": {"bonds_to_the_slab_Å": {"Mo1–Si(s)": [2.49, 2.49, 2.5, 2.5, 2.53], "Mo1–Mo(s)": [3.15, 3.26], "N15–Si(s)": [1.76], "N20–Si(s)": [1.85, 2.31]}, "own_bonds_Å": {"C2–C6": 1.53, "C6–C7": 1.54, "C6–C11": 1.53, "Mo1–N15": 1.99, "C6–N15": 1.46, "C16–N20": 1.47, "N20–C21": 1.47}, "bader_charge_e": -1.42, "bader_charges_e": {"Mo1": 0.42, "C2": 0.02, "C6": 0.39, "C7": 0.03, "C11": 0.01, "N15": -1.51, "C16": 0.31, "N20": -1.36, "C21": 0.29}, "work_function_eV": {"clean": 4.58, "with_it": 3.77}, "d_band_centre_of_the_bonded_atoms_when_clean_eV": -0.28, "largest_move_of_a_slab_atom_Å": 0.35, "wavenumbers_cm-1": "21 34 49 62 109 140 149 156 178 208 218 225 230 241 260 269 274 279 283 331 346 387 466 506 513 614 779 883 896 899 934 1010 1014 1018 1024 1063 1111 1124 1182 1195 1200 1204 1334 1339 1365 1374 1398 1410 1417 1420 1424 1428 1436 1441 1441 1444 1456 2892 2895 2911 2921 2935 2956 2965 2973 2992 2998 3001 3008 3012 3012 3019", "structure_Å": "Mo1 0.00 0.00 0.73; C2 -2.17 2.41 3.23; H3 -1.32 2.98 2.83; H4 -3.06 2.64 2.62; H5 -2.36 2.73 4.27; C6 -1.86 0.91 3.17; C7 -3.05 0.09 3.70; H8 -2.83 -0.99 3.64; H9 -3.26 0.35 4.75; H10 -3.94 0.29 3.10; C11 -0.59 0.60 3.98; H12 -0.34 -0.47 3.92; H13 0.26 1.19 3.59; H14 -0.71 0.86 5.04; N15 -1.61 0.52 1.79; C16 2.76 -3.12 2.16; H17 3.08 -4.01 2.74; H18 2.63 -2.27 2.85; H19 3.55 -2.87 1.44; N20 1.51 -3.44 1.45; C21 0.48 -3.84 2.41; H22 0.15 -2.97 3.02; H23 0.87 -4.61 3.09; H24 -0.40 -4.24 1.88; Si(s) 0.08 0.01 -1.76; Mo(s) -0.73 2.43 -1.15; Mo(s) 2.54 -0.79 -1.16; Si(s) 1.68 1.52 -0.29; Si(s) -1.52 -1.59 -0.52; Si(s) -2.30 0.81 0.20; Si(s) 0.88 -2.27 0.16; Si(s) 1.61 -4.85 -0.37"}}, "run_times": ["a search for a fragment's poses with the learned potential PET-MAD (108 atoms): 552 s on 16 vCPUs (AMD EPYC).", "a search for a step's saddles with the learned potential PET-MAD (108 atoms): 781 s on 16 vCPUs (AMD EPYC).", "rev-vdW-DF2 search for a saddle and its ends in our DFT code, with the learned potential PET-MAD choosing the steps, 2 runs (108 atoms): 246 to 1,717 s each on 16 vCPUs (AMD EPYC).", "rev-vdW-DF2 relaxation of a slab in our DFT code (84 atoms): 23 s on 16 vCPUs (AMD EPYC).", "rev-vdW-DF2 single point on a slab in our DFT code, with a search for lower electronic states, 3 runs (84 to 108 atoms): 18 to 260 s each on 16 vCPUs (AMD EPYC).", "r²SCAN+rVV10 single point on a slab in our DFT code, with a search for lower electronic states, 2 runs (84 to 108 atoms): 107 to 123 s each on 16 vCPUs (AMD EPYC).", "optB88-vdW single point on a slab in our DFT code, with a search for lower electronic states, 2 runs (84 to 108 atoms): 34 to 41 s each on 16 vCPUs (AMD EPYC).", "RPBE single point on a slab in our DFT code, with a search for lower electronic states, 2 runs (84 to 108 atoms): 23 to 43 s each on 16 vCPUs (AMD EPYC).", "searches for saddles and their ends with a learned potential, and not DFT (108 atoms): 55 s on one shared H100.", "rev-vdW-DF2 force constants of an adsorbate by finite differences in our DFT code, 4 runs (108 atoms): 435 to 882 s each on 16 vCPUs (AMD EPYC, Intel Xeon)."]}